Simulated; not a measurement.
{"formula": "Ta4VRu3", "space_group": "Pmmm", "property": "Bader charges", "method": {"name": "r²SCAN, with Bader's analysis of the density", "program": "our DFT code", "known_error": "In our tests on over 100 crystals, our DFT code's and VASP's mean charges of an element differed by 0.01 e in the median, and by about 0.3 e at most, in perchlorates, where our DFT code's match a calculation with all the electrons."}, "notes": ["Sites are numbered by element in the order of the structure's list, and are given only where an element's atoms differ by 0.05 e or more.", "A Bader charge is not an oxidation state: in a salt it's usually smaller, and in an alloy it also counts how the atoms share the space.", "Our own script averages the atoms' charges, and gives any maximum of the density on a bond between two like atoms of a non-metal or metalloid to those atoms.", "Electrons between the atoms, as in an electride, count as an atom's unless the density has a maximum there.", "The values leave out spin–orbit coupling."], "values": {"mean_charges_e": {"Ta": 0.88, "V": 0.38, "Ru": -1.3}, "charges_of_unlike_sites_e": {"Ta1": 0.61, "Ta2": 1.25, "Ta3": 0.83, "Ru1": -1.17, "Ru2": -1.37}, "mean_basin_volumes_Å3": {"Ta": 14.5, "V": 11.4, "Ru": 18.4}}, "structure": {"cell": {"a": 3.147, "b": 4.461, "c": 8.887}, "sites": [["Ta", "1a", 0, 0, 0], ["Ta", "1c", 0, 0, 0.5], ["Ta", "2r", 0, 0.5, 0.2418], ["V", "1f", 0.5, 0.5, 0], ["Ru", "1h", 0.5, 0.5, 0.5], ["Ru", "2s", 0.5, 0, 0.2544]], "relaxed_in": "r²SCAN", "starting_structure": "a calculated one from the Alexandria database"}, "ground_state": {"method": "r²SCAN", "program": "our DFT code", "energy_above_hull_meV_per_atom": 19, "magnetic_order": "none"}, "notes_on_the_results": {"notes": ["The remaining notes are on the crystal's structure and ground state.", "Another structure of this formula, one built by analogy with a form of Ta₄NbRu₃, in space group P4/mmm, lies 14 meV per atom below the crystal."]}, "run_times": {"this_property": ["Our DFT code, r²SCAN single point with Bader charges (8 atoms, 704 k-points): 42 s on 4 vCPUs (AMD EPYC)."]}}